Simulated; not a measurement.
{"formula": "Pd2ZrIn", "space_group": "Fm-3m", "property": "surface energy and work function", "of": {"face": "(1 0 0)", "terminations": ["2 Pd, with ZrIn at 1.64 Å beneath it as cut", "ZrIn, with 2 Pd at 1.64 Å beneath it as cut"]}, "method": {"name": "r²SCAN on a slab", "program": "dft", "known_error": "In our r²SCAN tests, work functions were 0.2 eV too low on average and up to 0.7 (37 faces of 16 crystals), and five elements' mean surface energies within 21% of measurement; compounds' are untested."}, "notes": ["The surface stress is rough: in our test on one face of a metal, it went from 0.8 to 1.9 N/m with the mesh and the thickness.", "The cut breaks 18.5 Pd–In (2.85 Å), 18.5 Pd–Zr (2.85 Å), 9.2 Pd–Pd (3.29 Å) and 9.2 Zr–In (3.29 Å) bonds per nm², for the two new faces together.", "The slab's two sides differ, so its energy and stress are their means, and any pair of numbers is in the order of the terminations.", "The slab is bare and stoichiometric. A learned potential (PET-OMat) chose its cut and starting positions, from which r²SCAN relaxed it, with its middle held. A reconstruction may have been missed, and no other thickness was tried."], "structure": {"cell": {"a": 6.581}, "sites": [["Pd", "8c", 0.25, 0.25, 0.25], ["Zr", "4a", 0, 0, 0], ["In", "4b", 0.5, 0.5, 0.5]], "relaxed_in": "r²SCAN", "starting_structure": "a calculated one from the Materials Cloud three-dimensional crystals database, as copied in the data set Massive Atomic Diversity", "slab": {"atoms": 20, "thickness_A": 16.5, "surface_cell": {"a": 4.65, "b": 4.65, "gamma": 90.0}}}, "values": {"mean_surface_energy_J_per_m2": 1.74, "work_function_eV": [4.46, 3.88], "mean_tensile_surface_stress_averaged_over_directions_N_per_m": 2.3, "outer_atoms_move_out_from_slab_middle_A": [{"Pd": -0.15}, {"Zr": -0.11, "In": 0.05}]}, "ground_state": {"method": "r²SCAN", "program": "dft", "energy_above_hull_meV_per_atom": 0, "magnetic_order": "none"}, "notes_on_the_results": {"notes": ["Another cut of this face gives 1.78 J/m²."]}, "run_times": {"this_property": ["The learned potential PET-OMat, first guess at the structure, which DFT may not use (4 atoms): 12 s on 4 vCPUs (AMD EPYC).", "The learned potential PET-OMat, screening and relaxations of candidate slabs, 3 runs (at most 112 atoms): from 26 s (1 face) to 61 s (8 faces) on 16 vCPUs, summing to 1.9 min.", "r²SCAN relaxation in a fixed cell, 5 runs (cell with vacuum): from 16 s (20 atoms, 64 k-points, 4 steps) to 70 s (28 atoms, 48 k-points, 5 steps) on 16 vCPUs (AMD EPYC), summing to 2.9 min.", "r²SCAN single point, 6 runs: from 19 s (16 atoms, 144 k-points, cell with vacuum) to 44 s (32 atoms, 84 k-points, cell with vacuum) on 16 vCPUs (AMD EPYC), summing to 3.2 min.", "r²SCAN single point, 3 runs (4 atoms): from 39 s (2,880 k-points) to 86 s (3,024 k-points) on 4 vCPUs (AMD EPYC), summing to 2.8 min.", "Together these used 2.3 vCPU-hours.", "These runs were for 5 cuts of its faces together."]}}